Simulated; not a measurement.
{"formula": "PdBiSb", "space_group": "F-43m", "property": "plasma frequency and Fermi velocity", "method": {"name": "r²SCAN+rVV10", "program": "The DFT code and BoltzTraP2 26.3.1", "known_error": "In our tests on 28 metals, its plasma frequencies missed the measured ones by 13% in the median and were mostly too high, most of all in the magnets Fe and FeSn, at 1.7 and 2.6 times the measured."}, "notes": ["BoltzTraP2 interpolated the bands from 256 irreducible k-points. The sums over the Fermi surface are at 300 K, without spin–orbit coupling. The plasma frequency is Drude's, unscreened. All electrons are taken to have one mean free path λ, which isn't calculated. Correlations that make electrons heavier are left out."], "caution": "The crystal's structure or ground state is in some doubt; see the notes after the results.", "structure": {"cell": {"a": 6.668}, "sites": [["Pd", "4a", 0, 0, 0], ["Bi", "4c", 0.25, 0.25, 0.25], ["Sb", "4d", 0.75, 0.75, 0.75]], "relaxed_in": "r²SCAN+rVV10", "starting_structure": "a calculated one from the Alexandria database"}, "values": {"plasma_frequency_eV": 4.15, "rms_fermi_velocity_1e5_m_per_s": 7.54, "resistivity_times_mean_free_path_1e-16_ohm_m2": 23.2}, "ground_state": {"method": "r²SCAN+rVV10", "program": "dft", "energy_above_hull_meV_per_atom": 57, "magnetic_order": "none"}, "notes_on_the_results": {"notes": ["On their own k-mesh, these sums have 0.29 states per eV and atom at the Fermi level.", "The remaining notes are on the crystal's structure and ground state.", "Another structure of this formula, one built by analogy with a form of PtBiSb, in space group P2_13, lies 39 meV per atom below the crystal."]}, "run_times": {"this_property": ["r²SCAN+rVV10 single point with band energies, 5 runs (3 atoms, 9×9×9 k-mesh): from 8 s (bands at 45 k-points) to 19 s (bands at 320 k-points) on 4 vCPUs (AMD EPYC), summing to 63 s.", "BoltzTraP2, band interpolation and Boltzmann transport, 3 runs (3 atoms, 4 bands): from 9 s (45 irreducible k-points) to 11 s (104 irreducible k-points) on 4 vCPUs (AMD EPYC), summing to 30 s.", "Together these used 6.2 vCPU-minutes."]}}